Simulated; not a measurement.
{"material": "amorphous Al₀.₉Si₀.₁O₀.₉₄N₀.₄ on 4H-SiC", "family": "amorphous insulators on GaN and silicon carbide", "design": {"channel": "4H-SiC", "host": "Al", "guest": "Si", "share": 0.1, "nitrogen": 0.3}, "what": "one cell of amorphous Al₀.₉Si₀.₁O₀.₉₄N₀.₄", "formula": "Al50N22O52Si5", "method": "Quenched from the melt with the learned potential PET-MAD, which also gave the vibrations, and relaxed with its cell in r²SCAN (our DFT code). The gap with vibrations is from one snapshot, so its difference from the gap at rest is noisy. A gap is at Γ. It passes over one filled level for every 20 anions, and up to as many empty ones that are spread over fewer than ten atoms. Our DFT code is version 0.2.0, and VASP is version 6.6.1, in our patched build r10. PET-MAD gives forces in two ways, as the gradient of its energy and by a quicker direct prediction, which needn't agree with it. This cell was quenched with the gradient, and the glasses in the method's own check against measurements with the direct forces. The optical permittivity is from r²SCAN in VASP.", "check_against_measurements": {"summary": "Barriers for holes were compared with 18 photoemission values from three groups, mostly of simple oxides on GaN. A change of insulator within one group's values was 0.63 eV off, against 1.03 eV for predicting no change, but among the metal oxides alone it was hardly better than predicting no change. Barriers for electrons failed the same check (1.6 eV off, no better than no change), and oxynitrides, the interface's own dipole and the other properties are unchecked.", "properties": {"barrier for holes": {"bar": "missed, with an error in a change of 0.63 eV, where 0.5 was allowed and predicting no change gives 1.03", "least_change_taken_as_resolved": "0.65 eV"}}, "failed": {"barrier for electrons": "an error in a change of 1.63 eV, against a bar of 0.50 and 1.60 for predicting no change"}}, "known_limit": "Against 12 measured cases on GaN and SiC, ten of this method's conduction edges were within about 0.8 eV, as often high as low. MgO's was about 3 eV too low, and that of an oxide of Al and Ti 1.5 eV too high. So a change in the barrier for electrons between insulators was no better than predicting none.", "caveats": ["By our own rule, a cell is partly crystallised if its cations' strongest Bragg peak is over half a perfect crystal's. Glassy ones have 0.15 to 0.4 of it, and some lie between.", "The hybrid's gaps of these glasses can miss those of real films by about 2 eV either way. Silica's is 9.9 eV against a measured 8.9 (Afanas'ev and Stesmans, 2000), and MgO's barriers on GaN are 2.3 eV for holes and 0.1 for electrons, against a measured 1.2 and 2.8 (Supardan and colleagues, 2019)."], "quench_ps": 13.8, "partly_crystallised": false, "density_g_cm3": 3.022, "optical_permittivity_zz": 3.188, "gap_ev": {"r2scan": 3.577, "hse06": 4.446, "dielectric_dependent_pbe0": 5.742, "dielectric_dependent_pbe0_with_vibrations": 5.527}, "cations": {"Al": {"anions_around": 4.32, "median_bond_angstrom": 1.835}, "Si": {"anions_around": 4.0, "median_bond_angstrom": 1.703}}, "largest_force_left_ev_angstrom": 0.031, "structure_from_learned_potential": {"lattice_angstrom": [[11.317, 0.0, 0.0], [0.0, 11.317, 0.0], [0.0, 0.0, 11.317]], "sites_fractional": [["Al", 0.799, 0.1313, 0.4353], ["Al", 0.5961, 0.8861, 0.0312], ["Al", 0.6647, 0.5344, 0.6674], ["O", 0.2296, 0.2024, 0.5382], ["O", 0.0103, 0.1291, 0.976], ["Al", 0.7711, 0.4271, 0.9111], ["Al", 0.0574, 0.3562, 0.8121], ["O", 0.706, 0.6778, 0.725], ["Al", 0.0738, 0.627, 0.3213], ["Si", 0.978, 0.2401, 0.5693], ["O", 0.1075, 0.7148, 0.6196], ["Al", 0.1882, 0.7891, 0.5116], ["O", 0.8272, 0.0691, 0.8218], ["O", 0.2731, 0.7519, 0.046], ["Al", 0.3534, 0.8835, 0.0126], ["N", 0.9928, 0.3038, 0.1759], ["Al", 0.7805, 0.8076, 0.395], ["O", 0.3172, 0.5318, 0.9453], ["N", 0.0178, 0.1172, 0.4812], ["O", 0.6081, 0.4174, 0.465], ["O", 0.4202, 0.2162, 0.0255], ["N", 0.2925, 0.1696, 0.787], ["Al", 0.9497, 0.5264, 0.9989], ["Al", 0.6721, 0.2908, 0.53], ["Al", 0.0231, 0.8555, 0.8295], ["N", 0.0364, 0.3709, 0.5212], ["O", 0.0617, 0.0021, 0.2024], ["Al", 0.955, 0.6997, 0.5714], ["O", 0.1683, 0.2099, 0.3026], ["Al", 0.4936, 0.8566, 0.8318], ["N", 0.8598, 0.0847, 0.297], ["N", 0.3389, 0.3806, 0.6101], ["Al", 0.1519, 0.6241, 0.7414], ["N", 0.6448, 0.7301, 0.4687], ["O", 0.129, 0.4665, 0.727], ["O", 0.0906, 0.9026, 0.47], ["Al", 0.8416, 0.8537, 0.9994], ["N", 0.856, 0.8243, 0.8356], ["O", 0.4377, 0.0842, 0.6099], ["O", 0.2371, 0.9665, 0.6365], ["O", 0.6854, 0.9076, 0.3038], ["O", 0.2568, 0.0111, 0.0588], ["Al", 0.5612, 0.8427, 0.3744], ["Al", 0.3505, 0.2111, 0.644], ["O", 0.4705, 0.9618, 0.092], ["O", 0.601, 0.9542, 0.882], ["Al", 0.394, 0.4759, 0.7286], ["Al", 0.4058, 0.4452, 0.2165], ["Al", 0.5305, 0.6279, 0.2498], ["Si", 0.796, 0.6592, 0.1837], ["Al", 0.6775, 0.5626, 0.4271], ["Al", 0.1419, 0.3475, 0.2371], ["Al", 0.3545, 0.6853, 0.3848], ["O", 0.8215, 0.0487, 0.5655], ["O", 0.1984, 0.6791, 0.3925], ["Si", 0.2169, 0.4594, 0.0195], ["O", 0.3092, 0.6166, 0.7274], ["Si", 0.8327, 0.6822, 0.797], ["O", 0.1017, 0.5607, 0.0173], ["O", 0.9704, 0.6109, 0.4434], ["Al", 0.3297, 0.2647, 0.9049], ["O", 0.6919, 0.4212, 0.7749], ["O", 0.8428, 0.4214, 0.3455], ["Al", 0.5837, 0.2733, 0.07], ["Al", 0.4164, 0.6855, 0.6343], ["N", 0.1695, 0.3348, 0.9455], ["O", 0.351, 0.9168, 0.8551], ["N", 0.6866, 0.6158, 0.272], ["Al", 0.5868, 0.065, 0.5635], ["Al", 0.3971, 0.6491, 0.0119], ["O", 0.0635, 0.4763, 0.2895], ["Al", 0.097, 0.0073, 0.0383], ["Al", 0.4463, 0.4291, 0.4846], ["N", 0.8889, 0.546, 0.1456], ["O", 0.6302, 0.1994, 0.9175], ["N", 0.3498, 0.781, 0.5198], ["N", 0.9327, 0.3818, 0.924], ["O", 0.0858, 0.7231, 0.1977], ["Al", 0.3064, 0.1746, 0.3768], ["N", 0.7421, 0.9728, 0.055], ["Al", 0.3748, 0.9518, 0.535], ["O", 0.52, 0.9472, 0.4739], ["Al", 0.3861, 0.0917, 0.1147], ["Al", 0.7051, 0.0644, 0.9198], ["N", 0.0073, 0.857, 0.03], ["Al", 0.9876, 0.0968, 0.812], ["Al", 0.1648, 0.0516, 0.518], ["O", 0.6074, 0.2329, 0.6606], ["O", 0.5077, 0.7927, 0.6957], ["Al", 0.0003, 0.8553, 0.1992], ["O", 0.7776, 0.5249, 0.5501], ["Al", 0.0162, 0.2768, 0.0208], ["Al", 0.8128, 0.962, 0.7025], ["O", 0.6705, 0.392, 0.0164], ["Al", 0.6486, 0.795, 0.619], ["N", 0.5086, 0.5486, 0.6325], ["Al", 0.9555, 0.9636, 0.5315], ["O", 0.8304, 0.5843, 0.9058], ["O", 0.5212, 0.3428, 0.2035], ["N", 0.6376, 0.164, 0.4347], ["O", 0.9291, 0.6279, 0.7074], ["Al", 0.255, 0.0173, 0.7848], ["O", 0.4464, 0.3616, 0.8306], ["O", 0.8751, 0.7702, 0.2669], ["Al", 0.5898, 0.2969, 0.8013], ["O", 0.7592, 0.7389, 0.0704], ["O", 0.4575, 0.7648, 0.2869], ["O", 0.1071, 0.724, 0.8583], ["O", 0.6613, 0.9469, 0.6592], ["N", 0.2593, 0.4203, 0.1572], ["Al", 0.1201, 0.7233, 0.0321], ["O", 0.9809, 0.961, 0.6993], ["O", 0.1157, 0.984, 0.8621], ["N", 0.0169, 0.2268, 0.7173], ["Al", 0.1784, 0.3637, 0.5934], ["O", 0.8324, 0.2702, 0.5299], ["O", 0.6296, 0.1565, 0.1772], ["Al", 0.0173, 0.1261, 0.2999], ["O", 0.4159, 0.2893, 0.4043], ["Si", 0.9292, 0.4295, 0.2336], ["O", 0.4604, 0.569, 0.1272], ["N", 0.8623, 0.8256, 0.5358], ["Al", 0.7344, 0.0393, 0.2076], ["O", 0.4049, 0.1322, 0.2594], ["N", 0.4932, 0.7697, 0.9699], ["Al", 0.5364, 0.2164, 0.3049], ["Al", 0.9117, 0.4626, 0.4796], ["N", 0.4282, 0.5405, 0.3577], ["O", 0.287, 0.0235, 0.423]]}, "structure_after_r2scan": {"lattice_angstrom": [[11.329, 0.232, -0.047], [0.232, 11.154, 0.296], [-0.047, 0.296, 11.448]], "sites_fractional": [["Al", 0.8037, 0.1357, 0.4347], ["Al", 0.6076, 0.8694, 0.034], ["Al", 0.669, 0.5403, 0.6694], ["O", 0.2276, 0.2069, 0.5441], ["O", 0.0104, 0.13, 0.9791], ["Al", 0.7713, 0.4268, 0.9127], ["Al", 0.0586, 0.3538, 0.8139], ["O", 0.7037, 0.6869, 0.7203], ["Al", 0.0753, 0.6208, 0.3277], ["Si", 0.9788, 0.2428, 0.5729], ["O", 0.1066, 0.7071, 0.6164], ["Al", 0.187, 0.7859, 0.511], ["O", 0.828, 0.0683, 0.8243], ["O", 0.2718, 0.7517, 0.0428], ["Al", 0.3601, 0.8804, 0.0148], ["N", 0.9926, 0.3014, 0.1789], ["Al", 0.7818, 0.811, 0.3911], ["O", 0.3122, 0.5289, 0.9493], ["N", 0.0157, 0.1232, 0.4843], ["O", 0.6001, 0.4224, 0.4629], ["O", 0.4232, 0.2145, 0.0258], ["N", 0.2905, 0.1775, 0.7864], ["Al", 0.9451, 0.528, 0.9985], ["Al", 0.6725, 0.2943, 0.5292], ["Al", 0.0249, 0.8545, 0.8258], ["N", 0.036, 0.3747, 0.5259], ["O", 0.0598, 0.9953, 0.1992], ["Al", 0.9555, 0.6944, 0.5682], ["O", 0.1698, 0.1981, 0.3012], ["Al", 0.4968, 0.8604, 0.8342], ["N", 0.861, 0.0785, 0.3014], ["N", 0.3428, 0.3837, 0.5997], ["Al", 0.155, 0.6199, 0.7436], ["N", 0.6475, 0.7337, 0.4683], ["O", 0.1349, 0.4615, 0.7273], ["O", 0.0991, 0.9129, 0.4749], ["Al", 0.8437, 0.8553, 0.9956], ["N", 0.8573, 0.8251, 0.8351], ["O", 0.444, 0.0855, 0.6118], ["O", 0.2435, 0.9711, 0.645], ["O", 0.6797, 0.9124, 0.3008], ["O", 0.2607, 0.01, 0.0615], ["Al", 0.5577, 0.8477, 0.3723], ["Al", 0.3519, 0.2106, 0.6439], ["O", 0.4793, 0.9525, 0.0912], ["O", 0.6109, 0.9456, 0.8851], ["Al", 0.3995, 0.4738, 0.7155], ["Al", 0.4014, 0.4437, 0.2189], ["Al", 0.5206, 0.6316, 0.2451], ["Si", 0.7854, 0.6608, 0.1822], ["Al", 0.6687, 0.5694, 0.4295], ["Al", 0.141, 0.3427, 0.2389], ["Al", 0.3517, 0.6898, 0.386], ["O", 0.8212, 0.0517, 0.5688], ["O", 0.1962, 0.6783, 0.3969], ["Si", 0.215, 0.4543, 0.0227], ["O", 0.3107, 0.6143, 0.7277], ["Si", 0.8297, 0.6865, 0.7934], ["O", 0.0964, 0.5578, 0.0212], ["O", 0.9671, 0.6078, 0.4423], ["Al", 0.3315, 0.2653, 0.9034], ["O", 0.6956, 0.4206, 0.7773], ["O", 0.8428, 0.4211, 0.3441], ["Al", 0.5834, 0.2744, 0.0682], ["Al", 0.4157, 0.6905, 0.64], ["N", 0.1703, 0.331, 0.9513], ["O", 0.3557, 0.9262, 0.8609], ["N", 0.6772, 0.6195, 0.2711], ["Al", 0.592, 0.0673, 0.5635], ["Al", 0.394, 0.6449, 0.0056], ["O", 0.0611, 0.4724, 0.289], ["Al", 0.1006, 0.003, 0.0395], ["Al", 0.4393, 0.4221, 0.4702], ["N", 0.881, 0.5483, 0.1413], ["O", 0.6299, 0.2006, 0.9177], ["N", 0.3481, 0.7812, 0.5179], ["N", 0.9345, 0.3844, 0.9251], ["O", 0.0862, 0.716, 0.2], ["Al", 0.3125, 0.1681, 0.3681], ["N", 0.7491, 0.975, 0.057], ["Al", 0.3803, 0.9487, 0.5489], ["O", 0.5269, 0.9418, 0.4848], ["Al", 0.3933, 0.0847, 0.1154], ["Al", 0.7051, 0.0623, 0.9212], ["N", 0.0071, 0.8534, 0.0283], ["Al", 0.9844, 0.1, 0.8196], ["Al", 0.1676, 0.0567, 0.5216], ["O", 0.6111, 0.2356, 0.6601], ["O", 0.4952, 0.8093, 0.6929], ["Al", 0.9968, 0.8502, 0.1954], ["O", 0.7726, 0.5219, 0.5493], ["Al", 0.0197, 0.276, 0.0251], ["Al", 0.8157, 0.9645, 0.7072], ["O", 0.6736, 0.3902, 0.0182], ["Al", 0.636, 0.8052, 0.6118], ["N", 0.5142, 0.5572, 0.6383], ["Al", 0.9577, 0.9649, 0.5319], ["O", 0.8227, 0.5882, 0.9054], ["O", 0.5205, 0.3427, 0.199], ["N", 0.6396, 0.1696, 0.4349], ["O", 0.9248, 0.6272, 0.7074], ["Al", 0.2519, 0.0236, 0.7884], ["O", 0.4473, 0.3609, 0.8253], ["O", 0.8667, 0.7693, 0.2569], ["Al", 0.5932, 0.2983, 0.7967], ["O", 0.742, 0.7466, 0.066], ["O", 0.4528, 0.772, 0.2898], ["O", 0.1098, 0.7198, 0.8555], ["O", 0.666, 0.9473, 0.663], ["N", 0.2574, 0.4143, 0.1608], ["Al", 0.1211, 0.7187, 0.0352], ["O", 0.9821, 0.9557, 0.698], ["O", 0.1133, 0.9843, 0.8637], ["N", 0.012, 0.2288, 0.722], ["Al", 0.1797, 0.3644, 0.593], ["O", 0.8327, 0.2769, 0.5284], ["O", 0.6325, 0.1559, 0.1772], ["Al", 0.0163, 0.1215, 0.2969], ["O", 0.4088, 0.2896, 0.3896], ["Si", 0.9273, 0.4301, 0.2336], ["O", 0.4542, 0.5691, 0.1286], ["N", 0.8718, 0.8283, 0.5201], ["Al", 0.7392, 0.0368, 0.206], ["O", 0.4146, 0.1209, 0.2594], ["N", 0.4936, 0.7643, 0.9698], ["Al", 0.5404, 0.213, 0.2999], ["Al", 0.9048, 0.4593, 0.4787], ["N", 0.4198, 0.5432, 0.3521], ["O", 0.2946, 0.0256, 0.4337]]}, "run_times": ["r²SCAN and HSE06 on the channel's crystal in our DFT code (8 atoms): 8 s on 16 vCPUs (Intel Xeon).", "melt and quench of the insulator on the channel with PET-MAD, 10 runs (298 atoms): 818 to 1,655 s each on 16 vCPUs (AMD EPYC, Intel Xeon).", "r²SCAN relaxation of the stack in our DFT code, 10 runs (394 atoms): 141 to 521 s each on 16 vCPUs (AMD EPYC, Intel Xeon).", "melt, quench and vibrations of the glass with PET-MAD, on its energy's gradient, 6 runs (129 atoms): 3,103 to 5,280 s each on 4 vCPUs (AMD EPYC, Intel Xeon).", "r²SCAN relaxation of the glass in our DFT code, 6 runs (129 atoms): 105 to 243 s each on 16 vCPUs (AMD EPYC).", "levels of the glass in our DFT code, once with HSE06 and twice with dielectric-dependent PBE0, 6 runs (129 atoms): 120 to 178 s each on 16 vCPUs (AMD EPYC)."]}